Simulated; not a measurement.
{"formula": "BaNiRhSb2", "space_group": "I-4m2", "property": "Bader charges", "method": {"name": "r²SCAN, with Bader's analysis of the density", "program": "our DFT code", "known_error": "In our tests on over 100 crystals, our DFT code's and VASP's mean charges of an element differed by 0.01 e in the median, and by about 0.3 e at most, in perchlorates, where our DFT code's match a calculation with all the electrons."}, "notes": ["A Bader charge is not an oxidation state: in a salt it's usually smaller, and in an alloy it also counts how the atoms share the space.", "Our own script averages the atoms' charges, and gives any maximum of the density on a bond between two like atoms of a non-metal or metalloid to those atoms.", "Electrons between the atoms, as in an electride, count as an atom's unless the density has a maximum there.", "The values leave out spin–orbit coupling."], "structure": {"cell": {"a": 4.554, "c": 11.616}, "sites": [["Ba", "2a", 0, 0, 0], ["Ni", "2c", 0, 0.5, 0.25], ["Rh", "2d", 0, 0.5, 0.75], ["Sb", "4e", 0, 0, 0.3531]], "relaxed_in": "r²SCAN", "starting_structure": "a calculated one from the Alexandria database"}, "values": {"mean_charges_e": {"Ba": 1.31, "Ni": -0.17, "Rh": -0.68, "Sb": -0.23}, "mean_basin_volumes_Å3": {"Ba": 26.9, "Ni": 16.2, "Rh": 21.8, "Sb": 27.8}}, "ground_state": {"method": "r²SCAN", "program": "our DFT code", "energy_above_hull_meV_per_atom": 64, "magnetic_order": "none"}, "run_times": {"this_property": ["Our DFT code, r²SCAN single point with Bader charges (5 atoms, 864 k-points): 28 s on 4 vCPUs (AMD EPYC)."]}}